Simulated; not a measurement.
{"formula": "AuSn4", "space_group": "Ccce", "property": "relaxed structure and ground state", "method": {"name": "MS2", "program": "VASP 6.6.1", "in_general": "The crystal is relaxed with density functional theory in VASP, a plane-wave PAW code, using MS2, a meta-GGA functional, with spin. DFT starts from a learned potential's guess (PET-MAD or PET-OMat) where that lies near the starting structure, and from the starting structure too where the guess goes far. A few collinear magnetic orders are tried wherever a moment survives, and the relaxation keeps the starting symmetry unless such an order lowers it. All this is at 0 K, for perfectly ordered crystals, without zero-point energy, spin–orbit coupling, a Hubbard U or long-range dispersion forces. VASP gives the energies, forces and stresses, and our own optimiser moves the atoms and the cell, with the stress corrected for the finite cutoff. In our tests, runs on one structure settled in states up to 0.17 eV per atom apart, and volumes were up to 8% too small."}, "structure": {"origin_choice": 2, "cell": {"a": 6.504, "b": 11.705, "c": 6.494}, "sites": [["Au", "4a", 0, 0.25, 0.25], ["Sn", "16i", 0.1628, 0.1195, 0.5834]], "relaxed_in": "MS2", "starting_structure": "a calculated one from the Materials Project", "before_relaxation": {"space_group": "Ccce", "origin_choice": 2, "cell": {"a": 6.494, "b": 11.966, "c": 6.567}, "sites": [["Au", "4a", 0, 0.25, 0.25], ["Sn", "16i", 0.1645, 0.119, 0.5827]]}}, "values": {"volume_Å3_per_atom": 24.72, "density_g_per_cm3": 9.03, "formation_energy_eV_per_atom": -0.097, "band_gap_eV": 0.0, "magnetic_order": "none"}, "measured": ["Measured at an unlisted temperature, in space group Aea2: a = 6.512 Å, b = 6.516 Å and c = 11.707 Å (Journal of the Less Common Metals, 1984; COD 1510307). The relaxed volume is 0.5% smaller. The relaxed crystal is more symmetric than the measured one: its cell's shape differs by strains of up to 0.1%, and its atoms are displaced by up to 0.09 Å."], "notes_on_the_results": {"notes": ["Relaxed AuSn₄: space group Ccce, 10 atoms in the primitive cell, 24.72 Å³ per atom, 9.03 g/cm³", "Neighbours: Au has 8 Sn (4 at 2.85 and 4 at 2.88 Å) [square antiprism]. Sn has 2 Au at 2.85 and 2.88 Å and 10 Sn (2 at 3.02 to 3.03 and 8 at 3.43 to 3.74 Å).", "Formation energy: −0.097 eV per atom, from fcc Au (space group Fm-3m) and white Sn (space group I4_1/amd; MS2 puts this form 43 meV per atom lower than grey Sn).", "Magnetism: no moments survive from a start with parallel spins.", "Band gap (MS2): none, so it is a metal. The density of states at the Fermi level, averaged over about 0.1 eV, is 0.41 per eV per atom."]}, "run_times": {"this_calculation": ["The learned potential PET-MAD, first guess at the structure, which DFT may not use (10 atoms): 12 s on 4 vCPUs (AMD EPYC).", "VASP, MS2 single point (10 atoms, 3×3×3 k-mesh, spin-polarised, light settings): 5.7 min on 4 vCPUs (Intel Xeon).", "VASP, MS2 single point (10 atoms, 200 k-points): 5.0 min on 16 vCPUs (AMD EPYC).", "The learned potential PET-OMat, finite-difference Hessian to precondition DFT's relaxation, 2 runs (10 atoms): 12 to 13 s each on 4 vCPUs.", "VASP, MS2 relaxation, 2 runs (10 atoms): 18 min (96 k-points, 6 steps) and 20 min (200 k-points, 4 steps) on 16 vCPUs.", "VASP, MS2 single point with band energies (10 atoms, 200 k-points, bands at 100 k-points): 12 min on 16 vCPUs (Intel Xeon).", "Together these used 15 vCPU-hours."]}}